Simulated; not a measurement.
{"formula": "CaSc2S4", "space_group": "Pnma", "property": "point defect", "of": {"defect": "interstitial Ca"}, "method": {"name": "r²SCAN supercell at one k-point, searched from several starting structures in PBEsol, corrected for its size, and set against HSE06's band edges", "program": "VASP 6.6.1, with our DFT code for the band edges and the permittivity, and pydefect 0.10.1 for the correction"}, "notes": ["Charges from +2 to 0 were calculated, in a supercell of 84 atoms whose images lie 11.2 Å apart. There, at one mean-value k-point, away from Γ, VASP relaxed six defect structures with PBEsol, and then, with r²SCAN, the best at each charge that the defect held. A relaxation stops, often at its first step in the second functional, once it is predicted to gain under 4 meV more in the first or 8 meV in the second, and that gain is counted. One that runs out of steps may have up to 50 meV left. The size correction (after Kumagai and Oba) uses a static permittivity of 17.9 to 20.0 by axis.", "Only its likeliest places were calculated, so a lower one may have been missed. Only the nearest neighbours are listed, so longer bonds may be left out.", "The remaining notes are on the crystal's structure and ground state.", "The gap in r²SCAN is typically 20 to 30% too narrow, by our tests."], "caution": "Some of these results are doubtful; see the notes after them.", "values": {"host_band_gap_eV": 2.27, "stable_charges": [2, 1, 0], "further_charges_may_be_stable": true, "transition_levels": [{"charges": "+2/+1", "above_valence_band_eV": 2.17, "below_conduction_band_eV": 0.1, "kind": "shallow donor"}, {"charges": "+1/0", "above_valence_band_eV": 2.24, "below_conduction_band_eV": 0.02, "kind": "shallow donor"}], "formation_energy_with_fermi_level_at_valence_band_top_eV": {"+2": 0.31, "+1": 2.48, "0": 4.72}, "formation_energy_with_fermi_level_in_mid_gap_eV": 2.58, "growth_for_these_energies": {"favours_the_defect": "most", "chemical_potentials_from_elements_at_0_K_eV": {"Ca": -2.91}, "in_equilibrium_with": ["solid CaS from the Materials Project", "solid Sc₃S₄ (structure by analogy)"]}, "opposite_growth": {"chemical_potentials_from_elements_at_0_K_eV": {"Ca": -4.95}, "in_equilibrium_with": ["elemental S", "solid Sc₂S₃ from the Materials Project"], "adds_to_formation_energy_eV": 2.04}}, "structure": {"cell": {"a": 11.541, "b": 3.735, "c": 13.491}, "sites": [["Ca", "4c", 0.2399, 0.25, 0.1668], ["Sc", "4c", 0.0574, 0.25, 0.3879], ["Sc", "4c", 0.0857, 0.25, 0.9033], ["S", "4c", 0.0916, 0.25, 0.5748], ["S", "4c", 0.298, 0.25, 0.831], ["S", "4c", 0.3747, 0.25, 0.533], ["S", "4c", 0.4668, 0.25, 0.285]], "relaxed_in": "r²SCAN", "starting_structure": "a measured one from the Crystallography Open Database"}, "ground_state": {"method": "r²SCAN", "program": "our DFT code", "energy_above_hull_meV_per_atom": 0, "magnetic_order": "none"}, "notes_on_the_results": {"notes": ["Aligned by the mean electrostatic potential, HSE06's valence-band top lies 0.33 eV below r²SCAN's, and its conduction-band bottom 0.28 eV above r²SCAN's, whose gap is 1.66 eV with the supercell's settings. Unless it is said below, a deep level stays put while those edges move, so its depth changes by that edge's shift.", "The level (+2/+1) is shallow: no deeper state of its electron was found by a search that began in PBEsol, and a hydrogen-like model with a calculated band mass of 0.66 free-electron masses binds it by roughly 0.1 eV. The level (+1/0) is shallow: no deeper state of its electron was found by a search that began in PBEsol, and a hydrogen-like model with a calculated band mass of 0.66 free-electron masses binds it by roughly 0.025 eV.", "At a charge of +2, it has 5 S at 2.52 to 2.69 Å, 1 Ca at 2.90 Å and 1 Sc at 3.07 Å.", "From its element at 0 K, whatever else that would form, it costs 2.91 eV less.", "No run was made at a negative charge, since the search stops where PBEsol shows no level of the defect's own for more electrons, so such a state isn't ruled out."], "on_the_method": {"known_error": "This sort of defect wasn't checked systematically, but donors' levels deeper than 0.1 eV were 0.4 eV from measured ones on average, and anion vacancies' 0.6 eV; formation energies were 0.5 eV off for Schottky and Frenkel pairs, nearly all in halides, and a like calculation of neutral oxygen vacancies was 0.8 eV off."}}, "run_times": {"this_property": ["Our DFT code, r²SCAN single point (28 atoms, 20 k-points): 19 s on 4 vCPUs (Intel Xeon 6975P-C).", "Our DFT code, HSE06 single point with band energies (28 atoms, 24 k-points, bands at 2 k-points): 3.5 min on 32 vCPUs (AMD EPYC).", "Our DFT code, r²SCAN single point with band energies (28 atoms, 48 k-points, bands at 4 k-points): 11 s on 16 vCPUs (AMD EPYC).", "Our DFT code, r²SCAN DFPT Γ-point phonons, permittivity and Born charges with their ground state (28 atoms, 24 k-points, further k-points of its own for the field's response): 3.0 min on 16 vCPUs (AMD EPYC).", "pydefect, finite-size charge corrections, 6 runs: 2 s each on 4 vCPUs (Intel Xeon), summing to 12 s.", "Its runs, timed or not, include those on the perfect crystal, and any on an element, but not those behind its hull of competing phases."]}}